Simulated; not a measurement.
{"series": "the As vacancy in a stack of HfO₂ on In-terminated InAs(001), by its depth at interface 1, the upper cation-terminated (001) face of InAs under HfO₂", "what_changes": "its depth, and with it the local bonds and strain, and the potential of any built-in field, which in a glass is an accident of this small cell", "about": "These values are gathered from the members' own records, and the series may have further members that aren't given here. A pair of members is compared in the methods that have both. The methods disagree on it if two put it in opposite orders, each by more than any stated margin, and it's otherwise too close to tell if one is within that margin. Signs are counted likewise. A percentage is null where the mean size is within the margin. Agreement between methods doesn't show that they're right.", "quantities": [{"quantity": "the level +3/+2, in eV over the valence edge of InAs", "methods_and_checks": ["Plane-wave PAW DFT, with waves that fade out about a cutoff of 510 eV and end at 561, the one k-point (¼, ¼, ¼) and 0.01 eV of Gaussian smearing. The meta-GGA r²SCAN and the screened hybrid HSE06 each relaxed all the atoms, at a fixed lattice. Each cell is a periodic stack of 200 to 350 atoms or so, and a charge's images are corrected for in a model of layered dielectrics. Each charge has the lowest form that a search found near that site with the charge kept at the defect. Where a level lies outside the stack's gap, one of its charges is only metastable, and may lie several eV over a form that gives its carrier to the bands. A layer's band edges are calculated apart, in the same functional on a k-mesh, and lined up by the potential at its inner atoms. They are the bulk material's, and lack a thin layer's confinement, though a monolayer's are those of the lone sheet. A crystal's have r²SCAN's shift from spin–orbit coupling, which nothing else has, and a glass's lie in the tails of its bands. Against 10 measured levels of dangling bonds at Si and SiC under SiO₂, HSE06 was 0.58 eV off on average (28% of the gap). That failed our check, as it did no better between like cases than predicting no change. On Si its +1/0 levels were on average 0.31 eV too low (28%), and its 0/−1 levels 0.13 eV too high (12%). On SiC those of a C adatom over a second-layer C, which may not be the measured centre, were 2.01 eV too high (62%). Against 46 measured levels of main-group defects in bulk crystals, placed in the middle of such stacks' channels, HSE06 gave a value for 43, and was 0.13 eV off on average (7% of the gap). That missed our marks, but beat predicting no change between like cases. Against 24 measured levels of transition metals placed likewise, HSE06 was 0.18 eV off on average (13% of the gap). That passed our check. Against 9 measured levels in insulators, which are less surely assigned, HSE06 gave a value for 7, and was 0.54 eV off on average (8% of the insulator's calculated gap), mostly too low. That missed our marks, but beat predicting no change between like cases. Against 36 measured valence offsets at insulators, HSE06 was 0.73 eV off on average (36% of their size), mostly too low. That missed our marks, but beat predicting no change between like cases. HSE06's isotropic hyperfine couplings were a median of 22% from 9 measured ones. That missed our marks, but beat predicting no change between like cases."], "members": [{"member": "8.1 Å into the InAs from interface 1, the upper cation-terminated (001) face of InAs under HfO₂ (at As47, which was bonded to four In)", "note": "In HSE06 these two charges are never the lowest together. In HSE06 these atoms have left their sites in the clean stack, by up to 1.8 Å: in charge −3, In53. The energies and levels of such a charge include that rearrangement. A cell of twice the area moves HSE06's energy of charge −3 by +0.19 eV, so the values aren't converged to better than that.", "HSE06": 0.36, "HISS": 0.5, "TASK": 0.06, "r²SCAN": 0.07}, {"member": "5.0 Å into the InAs from interface 1, the upper cation-terminated (001) face of InAs under HfO₂ (at As59, which was bonded to four In)", "note": "In HSE06 these two charges are never the lowest together. In HSE06's charge −3 a neighbouring In has moved into the vacant site and left its own, which makes another defect. So a level between such a charge and another joins two different defects. A cell of twice the area moves HSE06's energy of charge −3 by +0.20 eV, so the values aren't converged to better than that.", "HSE06": 0.34, "HISS": 0.42, "TASK": 0.13, "r²SCAN": 0.13}, {"member": "1.9 Å into the InAs from interface 1, the upper cation-terminated (001) face of InAs under HfO₂ (at As76, which was bonded to four In)", "note": "In HSE06 these two charges are never the lowest together. In HSE06 these atoms have left their sites in the clean stack, by up to 2.0 Å: in charge −1, −2 and −3, In87. The energies and levels of such a charge include that rearrangement. A cell of twice the area moves HSE06's energy of charge −1 by +0.25 eV and −3 by +0.20 eV, so the values aren't converged to better than that. In a cell of twice the area, charge +1 relaxed to other bonds, which is part of its change there.", "HSE06": 0.33, "HISS": 0.47, "TASK": -0.03, "r²SCAN": 0.05}], "agreement": {"margin": 0.05, "HISS against HSE06": {"on_each_member's_sign": {"agree": 3, "disagree": 0}, "on_each_pair's_order": {"agree": 0, "disagree": 0, "too_close_to_tell": 3}, "mean_difference": 0.12, "mean_absolute_difference_as_percent_of_the_mean_size": 35.0, "mean_absolute_difference_in_changes_between_members_as_percent_of_their_mean_size": null}, "TASK against HSE06": {"on_each_member's_sign": {"agree": 2, "disagree": 0, "too_close_to_tell": 1}, "on_each_pair's_order": {"agree": 0, "disagree": 0, "too_close_to_tell": 3}, "mean_difference": -0.29, "mean_absolute_difference_as_percent_of_the_mean_size": 84.5, "mean_absolute_difference_in_changes_between_members_as_percent_of_their_mean_size": null}, "r²SCAN against HSE06": {"on_each_member's_sign": {"agree": 2, "disagree": 0, "too_close_to_tell": 1}, "on_each_pair's_order": {"agree": 0, "disagree": 0, "too_close_to_tell": 3}, "mean_difference": -0.26, "mean_absolute_difference_as_percent_of_the_mean_size": 75.7, "mean_absolute_difference_in_changes_between_members_as_percent_of_their_mean_size": null}}}, {"quantity": "the level +3/+1, in eV over the valence edge of InAs", "methods_and_checks": ["Plane-wave PAW DFT, with waves that fade out about a cutoff of 510 eV and end at 561, the one k-point (¼, ¼, ¼) and 0.01 eV of Gaussian smearing. The meta-GGA r²SCAN and the screened hybrid HSE06 each relaxed all the atoms, at a fixed lattice. Each cell is a periodic stack of 200 to 350 atoms or so, and a charge's images are corrected for in a model of layered dielectrics. Each charge has the lowest form that a search found near that site with the charge kept at the defect. Where a level lies outside the stack's gap, one of its charges is only metastable, and may lie several eV over a form that gives its carrier to the bands. A layer's band edges are calculated apart, in the same functional on a k-mesh, and lined up by the potential at its inner atoms. They are the bulk material's, and lack a thin layer's confinement, though a monolayer's are those of the lone sheet. A crystal's have r²SCAN's shift from spin–orbit coupling, which nothing else has, and a glass's lie in the tails of its bands. Against 10 measured levels of dangling bonds at Si and SiC under SiO₂, HSE06 was 0.58 eV off on average (28% of the gap). That failed our check, as it did no better between like cases than predicting no change. On Si its +1/0 levels were on average 0.31 eV too low (28%), and its 0/−1 levels 0.13 eV too high (12%). On SiC those of a C adatom over a second-layer C, which may not be the measured centre, were 2.01 eV too high (62%). Against 46 measured levels of main-group defects in bulk crystals, placed in the middle of such stacks' channels, HSE06 gave a value for 43, and was 0.13 eV off on average (7% of the gap). That missed our marks, but beat predicting no change between like cases. Against 24 measured levels of transition metals placed likewise, HSE06 was 0.18 eV off on average (13% of the gap). That passed our check. Against 9 measured levels in insulators, which are less surely assigned, HSE06 gave a value for 7, and was 0.54 eV off on average (8% of the insulator's calculated gap), mostly too low. That missed our marks, but beat predicting no change between like cases. Against 36 measured valence offsets at insulators, HSE06 was 0.73 eV off on average (36% of their size), mostly too low. That missed our marks, but beat predicting no change between like cases. HSE06's isotropic hyperfine couplings were a median of 22% from 9 measured ones. That missed our marks, but beat predicting no change between like cases."], "members": [{"member": "8.1 Å into the InAs from interface 1, the upper cation-terminated (001) face of InAs under HfO₂ (at As47, which was bonded to four In)", "note": "In HSE06 these atoms have left their sites in the clean stack, by up to 1.8 Å: in charge −3, In53. The energies and levels of such a charge include that rearrangement. A cell of twice the area moves HSE06's energy of charge −3 by +0.19 eV, so the values aren't converged to better than that.", "HSE06": 0.07, "HISS": 0.26, "TASK": -0.27, "r²SCAN": -0.18}, {"member": "5.0 Å into the InAs from interface 1, the upper cation-terminated (001) face of InAs under HfO₂ (at As59, which was bonded to four In)", "note": "In HSE06's charge −3 a neighbouring In has moved into the vacant site and left its own, which makes another defect. So a level between such a charge and another joins two different defects. A cell of twice the area moves HSE06's energy of charge −3 by +0.20 eV, so the values aren't converged to better than that.", "HSE06": 0.03, "HISS": 0.15, "TASK": -0.17, "r²SCAN": -0.15}, {"member": "1.9 Å into the InAs from interface 1, the upper cation-terminated (001) face of InAs under HfO₂ (at As76, which was bonded to four In)", "note": "In HSE06 these atoms have left their sites in the clean stack, by up to 2.0 Å: in charge −1, −2 and −3, In87. The energies and levels of such a charge include that rearrangement. A cell of twice the area moves HSE06's energy of charge −1 by +0.25 eV and −3 by +0.20 eV, so the values aren't converged to better than that. In a cell of twice the area, charge +1 relaxed to other bonds, which is part of its change there.", "HSE06": 0.16, "HISS": 0.34, "TASK": -0.16, "r²SCAN": -0.08}], "agreement": {"margin": 0.05, "HISS against HSE06": {"on_each_member's_sign": {"agree": 2, "disagree": 0, "too_close_to_tell": 1}, "on_each_pair's_order": {"agree": 2, "disagree": 0, "too_close_to_tell": 1}, "mean_difference": 0.163, "mean_absolute_difference_as_percent_of_the_mean_size": 188.5, "mean_absolute_difference_in_changes_between_members_as_percent_of_their_mean_size": 53.8}, "TASK against HSE06": {"on_each_member's_sign": {"agree": 0, "disagree": 2, "too_close_to_tell": 1}, "on_each_pair's_order": {"agree": 1, "disagree": 0, "too_close_to_tell": 2}, "mean_difference": -0.287, "mean_absolute_difference_as_percent_of_the_mean_size": 330.8, "mean_absolute_difference_in_changes_between_members_as_percent_of_their_mean_size": 107.7}, "r²SCAN against HSE06": {"on_each_member's_sign": {"agree": 0, "disagree": 2, "too_close_to_tell": 1}, "on_each_pair's_order": {"agree": 2, "disagree": 0, "too_close_to_tell": 1}, "mean_difference": -0.223, "mean_absolute_difference_as_percent_of_the_mean_size": 257.7, "mean_absolute_difference_in_changes_between_members_as_percent_of_their_mean_size": 53.8}}}, {"quantity": "the level +2/+1, in eV over the valence edge of InAs", "methods_and_checks": ["Plane-wave PAW DFT, with waves that fade out about a cutoff of 510 eV and end at 561, the one k-point (¼, ¼, ¼) and 0.01 eV of Gaussian smearing. The meta-GGA r²SCAN and the screened hybrid HSE06 each relaxed all the atoms, at a fixed lattice. Each cell is a periodic stack of 200 to 350 atoms or so, and a charge's images are corrected for in a model of layered dielectrics. Each charge has the lowest form that a search found near that site with the charge kept at the defect. Where a level lies outside the stack's gap, one of its charges is only metastable, and may lie several eV over a form that gives its carrier to the bands. A layer's band edges are calculated apart, in the same functional on a k-mesh, and lined up by the potential at its inner atoms. They are the bulk material's, and lack a thin layer's confinement, though a monolayer's are those of the lone sheet. A crystal's have r²SCAN's shift from spin–orbit coupling, which nothing else has, and a glass's lie in the tails of its bands. Against 10 measured levels of dangling bonds at Si and SiC under SiO₂, HSE06 was 0.58 eV off on average (28% of the gap). That failed our check, as it did no better between like cases than predicting no change. On Si its +1/0 levels were on average 0.31 eV too low (28%), and its 0/−1 levels 0.13 eV too high (12%). On SiC those of a C adatom over a second-layer C, which may not be the measured centre, were 2.01 eV too high (62%). Against 46 measured levels of main-group defects in bulk crystals, placed in the middle of such stacks' channels, HSE06 gave a value for 43, and was 0.13 eV off on average (7% of the gap). That missed our marks, but beat predicting no change between like cases. Against 24 measured levels of transition metals placed likewise, HSE06 was 0.18 eV off on average (13% of the gap). That passed our check. Against 9 measured levels in insulators, which are less surely assigned, HSE06 gave a value for 7, and was 0.54 eV off on average (8% of the insulator's calculated gap), mostly too low. That missed our marks, but beat predicting no change between like cases. Against 36 measured valence offsets at insulators, HSE06 was 0.73 eV off on average (36% of their size), mostly too low. That missed our marks, but beat predicting no change between like cases. HSE06's isotropic hyperfine couplings were a median of 22% from 9 measured ones. That missed our marks, but beat predicting no change between like cases."], "members": [{"member": "8.1 Å into the InAs from interface 1, the upper cation-terminated (001) face of InAs under HfO₂ (at As47, which was bonded to four In)", "note": "In HSE06 these two charges are never the lowest together. In HSE06 these atoms have left their sites in the clean stack, by up to 1.8 Å: in charge −3, In53. The energies and levels of such a charge include that rearrangement. A cell of twice the area moves HSE06's energy of charge −3 by +0.19 eV, so the values aren't converged to better than that.", "HSE06": -0.22, "HISS": 0.02, "TASK": -0.6, "r²SCAN": -0.43}, {"member": "5.0 Å into the InAs from interface 1, the upper cation-terminated (001) face of InAs under HfO₂ (at As59, which was bonded to four In)", "note": "In HSE06 these two charges are never the lowest together. In HSE06's charge −3 a neighbouring In has moved into the vacant site and left its own, which makes another defect. So a level between such a charge and another joins two different defects. A cell of twice the area moves HSE06's energy of charge −3 by +0.20 eV, so the values aren't converged to better than that.", "HSE06": -0.28, "HISS": -0.11, "TASK": -0.48, "r²SCAN": -0.43}, {"member": "1.9 Å into the InAs from interface 1, the upper cation-terminated (001) face of InAs under HfO₂ (at As76, which was bonded to four In)", "note": "In HSE06 these two charges are never the lowest together. In HSE06 these atoms have left their sites in the clean stack, by up to 2.0 Å: in charge −1, −2 and −3, In87. The energies and levels of such a charge include that rearrangement. A cell of twice the area moves HSE06's energy of charge −1 by +0.25 eV and −3 by +0.20 eV, so the values aren't converged to better than that. In a cell of twice the area, charge +1 relaxed to other bonds, which is part of its change there.", "HSE06": 0.0, "HISS": 0.22, "TASK": -0.29, "r²SCAN": -0.22}], "agreement": {"margin": 0.05, "HISS against HSE06": {"on_each_member's_sign": {"agree": 1, "disagree": 0, "too_close_to_tell": 2}, "on_each_pair's_order": {"agree": 3, "disagree": 0}, "mean_difference": 0.21, "mean_absolute_difference_as_percent_of_the_mean_size": 126.0, "mean_absolute_difference_in_changes_between_members_as_percent_of_their_mean_size": 25.0}, "TASK against HSE06": {"on_each_member's_sign": {"agree": 2, "disagree": 0, "too_close_to_tell": 1}, "on_each_pair's_order": {"agree": 2, "disagree": 1}, "mean_difference": -0.29, "mean_absolute_difference_as_percent_of_the_mean_size": 174.0, "mean_absolute_difference_in_changes_between_members_as_percent_of_their_mean_size": 64.3}, "r²SCAN against HSE06": {"on_each_member's_sign": {"agree": 2, "disagree": 0, "too_close_to_tell": 1}, "on_each_pair's_order": {"agree": 2, "disagree": 0, "too_close_to_tell": 1}, "mean_difference": -0.193, "mean_absolute_difference_as_percent_of_the_mean_size": 116.0, "mean_absolute_difference_in_changes_between_members_as_percent_of_their_mean_size": 25.0}}}, {"quantity": "the level +1/0, in eV over the valence edge of InAs", "methods_and_checks": ["Plane-wave PAW DFT, with waves that fade out about a cutoff of 510 eV and end at 561, the one k-point (¼, ¼, ¼) and 0.01 eV of Gaussian smearing. The meta-GGA r²SCAN and the screened hybrid HSE06 each relaxed all the atoms, at a fixed lattice. Each cell is a periodic stack of 200 to 350 atoms or so, and a charge's images are corrected for in a model of layered dielectrics. Each charge has the lowest form that a search found near that site with the charge kept at the defect. Where a level lies outside the stack's gap, one of its charges is only metastable, and may lie several eV over a form that gives its carrier to the bands. A layer's band edges are calculated apart, in the same functional on a k-mesh, and lined up by the potential at its inner atoms. They are the bulk material's, and lack a thin layer's confinement, though a monolayer's are those of the lone sheet. A crystal's have r²SCAN's shift from spin–orbit coupling, which nothing else has, and a glass's lie in the tails of its bands. Against 10 measured levels of dangling bonds at Si and SiC under SiO₂, HSE06 was 0.58 eV off on average (28% of the gap). That failed our check, as it did no better between like cases than predicting no change. On Si its +1/0 levels were on average 0.31 eV too low (28%), and its 0/−1 levels 0.13 eV too high (12%). On SiC those of a C adatom over a second-layer C, which may not be the measured centre, were 2.01 eV too high (62%). Against 46 measured levels of main-group defects in bulk crystals, placed in the middle of such stacks' channels, HSE06 gave a value for 43, and was 0.13 eV off on average (7% of the gap). That missed our marks, but beat predicting no change between like cases. Against 24 measured levels of transition metals placed likewise, HSE06 was 0.18 eV off on average (13% of the gap). That passed our check. Against 9 measured levels in insulators, which are less surely assigned, HSE06 gave a value for 7, and was 0.54 eV off on average (8% of the insulator's calculated gap), mostly too low. That missed our marks, but beat predicting no change between like cases. Against 36 measured valence offsets at insulators, HSE06 was 0.73 eV off on average (36% of their size), mostly too low. That missed our marks, but beat predicting no change between like cases. HSE06's isotropic hyperfine couplings were a median of 22% from 9 measured ones. That missed our marks, but beat predicting no change between like cases."], "members": [{"member": "8.1 Å into the InAs from interface 1, the upper cation-terminated (001) face of InAs under HfO₂ (at As47, which was bonded to four In)", "note": "In HSE06 these two charges are never the lowest together. In HSE06 these atoms have left their sites in the clean stack, by up to 1.8 Å: in charge −3, In53. The energies and levels of such a charge include that rearrangement. A cell of twice the area moves HSE06's energy of charge −3 by +0.19 eV, so the values aren't converged to better than that.", "HSE06": 0.76, "HISS": 0.99, "TASK": 0.61, "r²SCAN": 0.49}, {"member": "5.0 Å into the InAs from interface 1, the upper cation-terminated (001) face of InAs under HfO₂ (at As59, which was bonded to four In)", "note": "In HSE06 these two charges are never the lowest together. In HSE06's charge −3 a neighbouring In has moved into the vacant site and left its own, which makes another defect. So a level between such a charge and another joins two different defects. A cell of twice the area moves HSE06's energy of charge −3 by +0.20 eV, so the values aren't converged to better than that.", "HSE06": 0.81, "HISS": 1.01, "TASK": 0.59, "r²SCAN": 0.54}, {"member": "1.9 Å into the InAs from interface 1, the upper cation-terminated (001) face of InAs under HfO₂ (at As76, which was bonded to four In)", "note": "In HSE06 these two charges are never the lowest together. In HSE06 these atoms have left their sites in the clean stack, by up to 2.0 Å: in charge −1, −2 and −3, In87. The energies and levels of such a charge include that rearrangement. A cell of twice the area moves HSE06's energy of charge −1 by +0.25 eV and −3 by +0.20 eV, so the values aren't converged to better than that. In a cell of twice the area, charge +1 relaxed to other bonds, which is part of its change there.", "HSE06": 0.8, "HISS": 0.96, "TASK": 0.71, "r²SCAN": 0.54}], "agreement": {"margin": 0.05, "HISS against HSE06": {"on_each_member's_sign": {"agree": 3, "disagree": 0}, "on_each_pair's_order": {"agree": 0, "disagree": 0, "too_close_to_tell": 3}, "mean_difference": 0.197, "mean_absolute_difference_as_percent_of_the_mean_size": 24.9, "mean_absolute_difference_in_changes_between_members_as_percent_of_their_mean_size": null}, "TASK against HSE06": {"on_each_member's_sign": {"agree": 3, "disagree": 0}, "on_each_pair's_order": {"agree": 0, "disagree": 0, "too_close_to_tell": 3}, "mean_difference": -0.153, "mean_absolute_difference_as_percent_of_the_mean_size": 19.4, "mean_absolute_difference_in_changes_between_members_as_percent_of_their_mean_size": null}, "r²SCAN against HSE06": {"on_each_member's_sign": {"agree": 3, "disagree": 0}, "on_each_pair's_order": {"agree": 0, "disagree": 0, "too_close_to_tell": 3}, "mean_difference": -0.267, "mean_absolute_difference_as_percent_of_the_mean_size": 33.8, "mean_absolute_difference_in_changes_between_members_as_percent_of_their_mean_size": null}}}, {"quantity": "the level +1/−1, in eV over the valence edge of InAs", "methods_and_checks": ["Plane-wave PAW DFT, with waves that fade out about a cutoff of 510 eV and end at 561, the one k-point (¼, ¼, ¼) and 0.01 eV of Gaussian smearing. The meta-GGA r²SCAN and the screened hybrid HSE06 each relaxed all the atoms, at a fixed lattice. Each cell is a periodic stack of 200 to 350 atoms or so, and a charge's images are corrected for in a model of layered dielectrics. Each charge has the lowest form that a search found near that site with the charge kept at the defect. Where a level lies outside the stack's gap, one of its charges is only metastable, and may lie several eV over a form that gives its carrier to the bands. A layer's band edges are calculated apart, in the same functional on a k-mesh, and lined up by the potential at its inner atoms. They are the bulk material's, and lack a thin layer's confinement, though a monolayer's are those of the lone sheet. A crystal's have r²SCAN's shift from spin–orbit coupling, which nothing else has, and a glass's lie in the tails of its bands. Against 10 measured levels of dangling bonds at Si and SiC under SiO₂, HSE06 was 0.58 eV off on average (28% of the gap). That failed our check, as it did no better between like cases than predicting no change. On Si its +1/0 levels were on average 0.31 eV too low (28%), and its 0/−1 levels 0.13 eV too high (12%). On SiC those of a C adatom over a second-layer C, which may not be the measured centre, were 2.01 eV too high (62%). Against 46 measured levels of main-group defects in bulk crystals, placed in the middle of such stacks' channels, HSE06 gave a value for 43, and was 0.13 eV off on average (7% of the gap). That missed our marks, but beat predicting no change between like cases. Against 24 measured levels of transition metals placed likewise, HSE06 was 0.18 eV off on average (13% of the gap). That passed our check. Against 9 measured levels in insulators, which are less surely assigned, HSE06 gave a value for 7, and was 0.54 eV off on average (8% of the insulator's calculated gap), mostly too low. That missed our marks, but beat predicting no change between like cases. Against 36 measured valence offsets at insulators, HSE06 was 0.73 eV off on average (36% of their size), mostly too low. That missed our marks, but beat predicting no change between like cases. HSE06's isotropic hyperfine couplings were a median of 22% from 9 measured ones. That missed our marks, but beat predicting no change between like cases."], "members": [{"member": "8.1 Å into the InAs from interface 1, the upper cation-terminated (001) face of InAs under HfO₂ (at As47, which was bonded to four In)", "note": "In HSE06 these atoms have left their sites in the clean stack, by up to 1.8 Å: in charge −3, In53. The energies and levels of such a charge include that rearrangement. A cell of twice the area moves HSE06's energy of charge −3 by +0.19 eV, so the values aren't converged to better than that.", "HSE06": 0.67, "HISS": 0.9, "TASK": 0.49, "r²SCAN": 0.42}, {"member": "5.0 Å into the InAs from interface 1, the upper cation-terminated (001) face of InAs under HfO₂ (at As59, which was bonded to four In)", "note": "In HSE06's charge −3 a neighbouring In has moved into the vacant site and left its own, which makes another defect. So a level between such a charge and another joins two different defects. A cell of twice the area moves HSE06's energy of charge −3 by +0.20 eV, so the values aren't converged to better than that.", "HSE06": 0.66, "HISS": 0.9, "TASK": 0.47, "r²SCAN": 0.41}, {"member": "1.9 Å into the InAs from interface 1, the upper cation-terminated (001) face of InAs under HfO₂ (at As76, which was bonded to four In)", "note": "In HSE06 these atoms have left their sites in the clean stack, by up to 2.0 Å: in charge −1, −2 and −3, In87. The energies and levels of such a charge include that rearrangement. A cell of twice the area moves HSE06's energy of charge −1 by +0.25 eV and −3 by +0.20 eV, so the values aren't converged to better than that. In a cell of twice the area, charge +1 relaxed to other bonds, which is part of its change there.", "HSE06": 0.67, "HISS": 0.85, "TASK": 0.59, "r²SCAN": 0.44}], "agreement": {"margin": 0.05, "HISS against HSE06": {"on_each_member's_sign": {"agree": 3, "disagree": 0}, "on_each_pair's_order": {"agree": 0, "disagree": 0, "too_close_to_tell": 3}, "mean_difference": 0.217, "mean_absolute_difference_as_percent_of_the_mean_size": 32.5, "mean_absolute_difference_in_changes_between_members_as_percent_of_their_mean_size": null}, "TASK against HSE06": {"on_each_member's_sign": {"agree": 3, "disagree": 0}, "on_each_pair's_order": {"agree": 0, "disagree": 0, "too_close_to_tell": 3}, "mean_difference": -0.15, "mean_absolute_difference_as_percent_of_the_mean_size": 22.5, "mean_absolute_difference_in_changes_between_members_as_percent_of_their_mean_size": null}, "r²SCAN against HSE06": {"on_each_member's_sign": {"agree": 3, "disagree": 0}, "on_each_pair's_order": {"agree": 0, "disagree": 0, "too_close_to_tell": 3}, "mean_difference": -0.243, "mean_absolute_difference_as_percent_of_the_mean_size": 36.5, "mean_absolute_difference_in_changes_between_members_as_percent_of_their_mean_size": null}}}, {"quantity": "the level 0/−1, in eV over the valence edge of InAs", "methods_and_checks": ["Plane-wave PAW DFT, with waves that fade out about a cutoff of 510 eV and end at 561, the one k-point (¼, ¼, ¼) and 0.01 eV of Gaussian smearing. The meta-GGA r²SCAN and the screened hybrid HSE06 each relaxed all the atoms, at a fixed lattice. Each cell is a periodic stack of 200 to 350 atoms or so, and a charge's images are corrected for in a model of layered dielectrics. Each charge has the lowest form that a search found near that site with the charge kept at the defect. Where a level lies outside the stack's gap, one of its charges is only metastable, and may lie several eV over a form that gives its carrier to the bands. A layer's band edges are calculated apart, in the same functional on a k-mesh, and lined up by the potential at its inner atoms. They are the bulk material's, and lack a thin layer's confinement, though a monolayer's are those of the lone sheet. A crystal's have r²SCAN's shift from spin–orbit coupling, which nothing else has, and a glass's lie in the tails of its bands. Against 10 measured levels of dangling bonds at Si and SiC under SiO₂, HSE06 was 0.58 eV off on average (28% of the gap). That failed our check, as it did no better between like cases than predicting no change. On Si its +1/0 levels were on average 0.31 eV too low (28%), and its 0/−1 levels 0.13 eV too high (12%). On SiC those of a C adatom over a second-layer C, which may not be the measured centre, were 2.01 eV too high (62%). Against 46 measured levels of main-group defects in bulk crystals, placed in the middle of such stacks' channels, HSE06 gave a value for 43, and was 0.13 eV off on average (7% of the gap). That missed our marks, but beat predicting no change between like cases. Against 24 measured levels of transition metals placed likewise, HSE06 was 0.18 eV off on average (13% of the gap). That passed our check. Against 9 measured levels in insulators, which are less surely assigned, HSE06 gave a value for 7, and was 0.54 eV off on average (8% of the insulator's calculated gap), mostly too low. That missed our marks, but beat predicting no change between like cases. Against 36 measured valence offsets at insulators, HSE06 was 0.73 eV off on average (36% of their size), mostly too low. That missed our marks, but beat predicting no change between like cases. HSE06's isotropic hyperfine couplings were a median of 22% from 9 measured ones. That missed our marks, but beat predicting no change between like cases."], "members": [{"member": "8.1 Å into the InAs from interface 1, the upper cation-terminated (001) face of InAs under HfO₂ (at As47, which was bonded to four In)", "note": "In HSE06 these two charges are never the lowest together. In HSE06 these atoms have left their sites in the clean stack, by up to 1.8 Å: in charge −3, In53. The energies and levels of such a charge include that rearrangement. A cell of twice the area moves HSE06's energy of charge −3 by +0.19 eV, so the values aren't converged to better than that.", "HSE06": 0.57, "HISS": 0.8, "TASK": 0.36, "r²SCAN": 0.36}, {"member": "5.0 Å into the InAs from interface 1, the upper cation-terminated (001) face of InAs under HfO₂ (at As59, which was bonded to four In)", "note": "In HSE06 these two charges are never the lowest together. In HSE06's charge −3 a neighbouring In has moved into the vacant site and left its own, which makes another defect. So a level between such a charge and another joins two different defects. A cell of twice the area moves HSE06's energy of charge −3 by +0.20 eV, so the values aren't converged to better than that.", "HSE06": 0.52, "HISS": 0.78, "TASK": 0.35, "r²SCAN": 0.28}, {"member": "1.9 Å into the InAs from interface 1, the upper cation-terminated (001) face of InAs under HfO₂ (at As76, which was bonded to four In)", "note": "In HSE06 these two charges are never the lowest together. In HSE06 these atoms have left their sites in the clean stack, by up to 2.0 Å: in charge −1, −2 and −3, In87. The energies and levels of such a charge include that rearrangement. A cell of twice the area moves HSE06's energy of charge −1 by +0.25 eV and −3 by +0.20 eV, so the values aren't converged to better than that. In a cell of twice the area, charge +1 relaxed to other bonds, which is part of its change there.", "HSE06": 0.54, "HISS": 0.73, "TASK": 0.48, "r²SCAN": 0.34}], "agreement": {"margin": 0.05, "HISS against HSE06": {"on_each_member's_sign": {"agree": 3, "disagree": 0}, "on_each_pair's_order": {"agree": 0, "disagree": 0, "too_close_to_tell": 3}, "mean_difference": 0.227, "mean_absolute_difference_as_percent_of_the_mean_size": 41.7, "mean_absolute_difference_in_changes_between_members_as_percent_of_their_mean_size": null}, "TASK against HSE06": {"on_each_member's_sign": {"agree": 3, "disagree": 0}, "on_each_pair's_order": {"agree": 0, "disagree": 0, "too_close_to_tell": 3}, "mean_difference": -0.147, "mean_absolute_difference_as_percent_of_the_mean_size": 27.0, "mean_absolute_difference_in_changes_between_members_as_percent_of_their_mean_size": null}, "r²SCAN against HSE06": {"on_each_member's_sign": {"agree": 3, "disagree": 0}, "on_each_pair's_order": {"agree": 0, "disagree": 0, "too_close_to_tell": 3}, "mean_difference": -0.217, "mean_absolute_difference_as_percent_of_the_mean_size": 39.9, "mean_absolute_difference_in_changes_between_members_as_percent_of_their_mean_size": null}}}, {"quantity": "the level −1/−2, in eV over the valence edge of InAs", "methods_and_checks": ["Plane-wave PAW DFT, with waves that fade out about a cutoff of 510 eV and end at 561, the one k-point (¼, ¼, ¼) and 0.01 eV of Gaussian smearing. The meta-GGA r²SCAN and the screened hybrid HSE06 each relaxed all the atoms, at a fixed lattice. Each cell is a periodic stack of 200 to 350 atoms or so, and a charge's images are corrected for in a model of layered dielectrics. Each charge has the lowest form that a search found near that site with the charge kept at the defect. Where a level lies outside the stack's gap, one of its charges is only metastable, and may lie several eV over a form that gives its carrier to the bands. A layer's band edges are calculated apart, in the same functional on a k-mesh, and lined up by the potential at its inner atoms. They are the bulk material's, and lack a thin layer's confinement, though a monolayer's are those of the lone sheet. A crystal's have r²SCAN's shift from spin–orbit coupling, which nothing else has, and a glass's lie in the tails of its bands. Against 10 measured levels of dangling bonds at Si and SiC under SiO₂, HSE06 was 0.58 eV off on average (28% of the gap). That failed our check, as it did no better between like cases than predicting no change. On Si its +1/0 levels were on average 0.31 eV too low (28%), and its 0/−1 levels 0.13 eV too high (12%). On SiC those of a C adatom over a second-layer C, which may not be the measured centre, were 2.01 eV too high (62%). Against 46 measured levels of main-group defects in bulk crystals, placed in the middle of such stacks' channels, HSE06 gave a value for 43, and was 0.13 eV off on average (7% of the gap). That missed our marks, but beat predicting no change between like cases. Against 24 measured levels of transition metals placed likewise, HSE06 was 0.18 eV off on average (13% of the gap). That passed our check. Against 9 measured levels in insulators, which are less surely assigned, HSE06 gave a value for 7, and was 0.54 eV off on average (8% of the insulator's calculated gap), mostly too low. That missed our marks, but beat predicting no change between like cases. Against 36 measured valence offsets at insulators, HSE06 was 0.73 eV off on average (36% of their size), mostly too low. That missed our marks, but beat predicting no change between like cases. HSE06's isotropic hyperfine couplings were a median of 22% from 9 measured ones. That missed our marks, but beat predicting no change between like cases."], "members": [{"member": "8.1 Å into the InAs from interface 1, the upper cation-terminated (001) face of InAs under HfO₂ (at As47, which was bonded to four In)", "note": "In HSE06 these two charges are never the lowest together. In HSE06 these atoms have left their sites in the clean stack, by up to 1.8 Å: in charge −3, In53. The energies and levels of such a charge include that rearrangement. A cell of twice the area moves HSE06's energy of charge −3 by +0.19 eV, so the values aren't converged to better than that.", "HSE06": 1.18, "HISS": 1.42, "TASK": 1.28, "r²SCAN": 0.92}, {"member": "5.0 Å into the InAs from interface 1, the upper cation-terminated (001) face of InAs under HfO₂ (at As59, which was bonded to four In)", "note": "In HSE06 these two charges are never the lowest together. In HSE06's charge −3 a neighbouring In has moved into the vacant site and left its own, which makes another defect. So a level between such a charge and another joins two different defects. A cell of twice the area moves HSE06's energy of charge −3 by +0.20 eV, so the values aren't converged to better than that.", "HSE06": 1.1, "HISS": 1.34, "TASK": 1.2, "r²SCAN": 0.85}, {"member": "1.9 Å into the InAs from interface 1, the upper cation-terminated (001) face of InAs under HfO₂ (at As76, which was bonded to four In)", "note": "In HSE06 these two charges are never the lowest together. In HSE06 these atoms have left their sites in the clean stack, by up to 2.0 Å: in charge −1, −2 and −3, In87. The energies and levels of such a charge include that rearrangement. A cell of twice the area moves HSE06's energy of charge −1 by +0.25 eV and −3 by +0.20 eV, so the values aren't converged to better than that. In a cell of twice the area, charge +1 relaxed to other bonds, which is part of its change there.", "HSE06": 1.24, "HISS": 1.38, "TASK": 1.05, "r²SCAN": 0.95}], "agreement": {"margin": 0.05, "HISS against HSE06": {"on_each_member's_sign": {"agree": 3, "disagree": 0}, "on_each_pair's_order": {"agree": 1, "disagree": 0, "too_close_to_tell": 2}, "mean_difference": 0.207, "mean_absolute_difference_as_percent_of_the_mean_size": 17.6, "mean_absolute_difference_in_changes_between_members_as_percent_of_their_mean_size": 71.4}, "TASK against HSE06": {"on_each_member's_sign": {"agree": 3, "disagree": 0}, "on_each_pair's_order": {"agree": 1, "disagree": 2}, "mean_difference": 0.00333, "mean_absolute_difference_as_percent_of_the_mean_size": 11.1, "mean_absolute_difference_in_changes_between_members_as_percent_of_their_mean_size": 207.1}, "r²SCAN against HSE06": {"on_each_member's_sign": {"agree": 3, "disagree": 0}, "on_each_pair's_order": {"agree": 2, "disagree": 0, "too_close_to_tell": 1}, "mean_difference": -0.267, "mean_absolute_difference_as_percent_of_the_mean_size": 22.7, "mean_absolute_difference_in_changes_between_members_as_percent_of_their_mean_size": 28.6}}}, {"quantity": "the level −1/−3, in eV over the valence edge of InAs", "methods_and_checks": ["Plane-wave PAW DFT, with waves that fade out about a cutoff of 510 eV and end at 561, the one k-point (¼, ¼, ¼) and 0.01 eV of Gaussian smearing. The meta-GGA r²SCAN and the screened hybrid HSE06 each relaxed all the atoms, at a fixed lattice. Each cell is a periodic stack of 200 to 350 atoms or so, and a charge's images are corrected for in a model of layered dielectrics. Each charge has the lowest form that a search found near that site with the charge kept at the defect. Where a level lies outside the stack's gap, one of its charges is only metastable, and may lie several eV over a form that gives its carrier to the bands. A layer's band edges are calculated apart, in the same functional on a k-mesh, and lined up by the potential at its inner atoms. They are the bulk material's, and lack a thin layer's confinement, though a monolayer's are those of the lone sheet. A crystal's have r²SCAN's shift from spin–orbit coupling, which nothing else has, and a glass's lie in the tails of its bands. Against 10 measured levels of dangling bonds at Si and SiC under SiO₂, HSE06 was 0.58 eV off on average (28% of the gap). That failed our check, as it did no better between like cases than predicting no change. On Si its +1/0 levels were on average 0.31 eV too low (28%), and its 0/−1 levels 0.13 eV too high (12%). On SiC those of a C adatom over a second-layer C, which may not be the measured centre, were 2.01 eV too high (62%). Against 46 measured levels of main-group defects in bulk crystals, placed in the middle of such stacks' channels, HSE06 gave a value for 43, and was 0.13 eV off on average (7% of the gap). That missed our marks, but beat predicting no change between like cases. Against 24 measured levels of transition metals placed likewise, HSE06 was 0.18 eV off on average (13% of the gap). That passed our check. Against 9 measured levels in insulators, which are less surely assigned, HSE06 gave a value for 7, and was 0.54 eV off on average (8% of the insulator's calculated gap), mostly too low. That missed our marks, but beat predicting no change between like cases. Against 36 measured valence offsets at insulators, HSE06 was 0.73 eV off on average (36% of their size), mostly too low. That missed our marks, but beat predicting no change between like cases. HSE06's isotropic hyperfine couplings were a median of 22% from 9 measured ones. That missed our marks, but beat predicting no change between like cases."], "members": [{"member": "8.1 Å into the InAs from interface 1, the upper cation-terminated (001) face of InAs under HfO₂ (at As47, which was bonded to four In)", "note": "In HSE06 these atoms have left their sites in the clean stack, by up to 1.8 Å: in charge −3, In53. The energies and levels of such a charge include that rearrangement. A cell of twice the area moves HSE06's energy of charge −3 by +0.19 eV, so the values aren't converged to better than that.", "HSE06": 1.09, "HISS": 1.28, "TASK": 1.16, "r²SCAN": 0.84}, {"member": "5.0 Å into the InAs from interface 1, the upper cation-terminated (001) face of InAs under HfO₂ (at As59, which was bonded to four In)", "note": "In HSE06's charge −3 a neighbouring In has moved into the vacant site and left its own, which makes another defect. So a level between such a charge and another joins two different defects. A cell of twice the area moves HSE06's energy of charge −3 by +0.20 eV, so the values aren't converged to better than that.", "HSE06": 1.09, "HISS": 1.23, "TASK": 1.11, "r²SCAN": 0.86}, {"member": "1.9 Å into the InAs from interface 1, the upper cation-terminated (001) face of InAs under HfO₂ (at As76, which was bonded to four In)", "note": "In HSE06 these atoms have left their sites in the clean stack, by up to 2.0 Å: in charge −1, −2 and −3, In87. The energies and levels of such a charge include that rearrangement. A cell of twice the area moves HSE06's energy of charge −1 by +0.25 eV and −3 by +0.20 eV, so the values aren't converged to better than that. In a cell of twice the area, charge +1 relaxed to other bonds, which is part of its change there.", "HSE06": 1.09, "HISS": 1.26, "TASK": 0.97, "r²SCAN": 0.83}], "agreement": {"margin": 0.05, "HISS against HSE06": {"on_each_member's_sign": {"agree": 3, "disagree": 0}, "on_each_pair's_order": {"agree": 0, "disagree": 0, "too_close_to_tell": 3}, "mean_difference": 0.167, "mean_absolute_difference_as_percent_of_the_mean_size": 15.3, "mean_absolute_difference_in_changes_between_members_as_percent_of_their_mean_size": null}, "TASK against HSE06": {"on_each_member's_sign": {"agree": 3, "disagree": 0}, "on_each_pair's_order": {"agree": 0, "disagree": 0, "too_close_to_tell": 3}, "mean_difference": -0.01, "mean_absolute_difference_as_percent_of_the_mean_size": 6.4, "mean_absolute_difference_in_changes_between_members_as_percent_of_their_mean_size": null}, "r²SCAN against HSE06": {"on_each_member's_sign": {"agree": 3, "disagree": 0}, "on_each_pair's_order": {"agree": 0, "disagree": 0, "too_close_to_tell": 3}, "mean_difference": -0.247, "mean_absolute_difference_as_percent_of_the_mean_size": 22.6, "mean_absolute_difference_in_changes_between_members_as_percent_of_their_mean_size": null}}}, {"quantity": "the level −2/−3, in eV over the valence edge of InAs", "methods_and_checks": ["Plane-wave PAW DFT, with waves that fade out about a cutoff of 510 eV and end at 561, the one k-point (¼, ¼, ¼) and 0.01 eV of Gaussian smearing. The meta-GGA r²SCAN and the screened hybrid HSE06 each relaxed all the atoms, at a fixed lattice. Each cell is a periodic stack of 200 to 350 atoms or so, and a charge's images are corrected for in a model of layered dielectrics. Each charge has the lowest form that a search found near that site with the charge kept at the defect. Where a level lies outside the stack's gap, one of its charges is only metastable, and may lie several eV over a form that gives its carrier to the bands. A layer's band edges are calculated apart, in the same functional on a k-mesh, and lined up by the potential at its inner atoms. They are the bulk material's, and lack a thin layer's confinement, though a monolayer's are those of the lone sheet. A crystal's have r²SCAN's shift from spin–orbit coupling, which nothing else has, and a glass's lie in the tails of its bands. Against 10 measured levels of dangling bonds at Si and SiC under SiO₂, HSE06 was 0.58 eV off on average (28% of the gap). That failed our check, as it did no better between like cases than predicting no change. On Si its +1/0 levels were on average 0.31 eV too low (28%), and its 0/−1 levels 0.13 eV too high (12%). On SiC those of a C adatom over a second-layer C, which may not be the measured centre, were 2.01 eV too high (62%). Against 46 measured levels of main-group defects in bulk crystals, placed in the middle of such stacks' channels, HSE06 gave a value for 43, and was 0.13 eV off on average (7% of the gap). That missed our marks, but beat predicting no change between like cases. Against 24 measured levels of transition metals placed likewise, HSE06 was 0.18 eV off on average (13% of the gap). That passed our check. Against 9 measured levels in insulators, which are less surely assigned, HSE06 gave a value for 7, and was 0.54 eV off on average (8% of the insulator's calculated gap), mostly too low. That missed our marks, but beat predicting no change between like cases. Against 36 measured valence offsets at insulators, HSE06 was 0.73 eV off on average (36% of their size), mostly too low. That missed our marks, but beat predicting no change between like cases. HSE06's isotropic hyperfine couplings were a median of 22% from 9 measured ones. That missed our marks, but beat predicting no change between like cases."], "members": [{"member": "8.1 Å into the InAs from interface 1, the upper cation-terminated (001) face of InAs under HfO₂ (at As47, which was bonded to four In)", "note": "In HSE06 these two charges are never the lowest together. In HSE06 these atoms have left their sites in the clean stack, by up to 1.8 Å: in charge −3, In53. The energies and levels of such a charge include that rearrangement. A cell of twice the area moves HSE06's energy of charge −3 by +0.19 eV, so the values aren't converged to better than that.", "HSE06": 1.0, "HISS": 1.13, "TASK": 1.03, "r²SCAN": 0.77}, {"member": "5.0 Å into the InAs from interface 1, the upper cation-terminated (001) face of InAs under HfO₂ (at As59, which was bonded to four In)", "note": "In HSE06 these two charges are never the lowest together. In HSE06's charge −3 a neighbouring In has moved into the vacant site and left its own, which makes another defect. So a level between such a charge and another joins two different defects. A cell of twice the area moves HSE06's energy of charge −3 by +0.20 eV, so the values aren't converged to better than that.", "HSE06": 1.07, "HISS": 1.12, "TASK": 1.01, "r²SCAN": 0.87}, {"member": "1.9 Å into the InAs from interface 1, the upper cation-terminated (001) face of InAs under HfO₂ (at As76, which was bonded to four In)", "note": "In HSE06 these two charges are never the lowest together. In HSE06 these atoms have left their sites in the clean stack, by up to 2.0 Å: in charge −1, −2 and −3, In87. The energies and levels of such a charge include that rearrangement. A cell of twice the area moves HSE06's energy of charge −1 by +0.25 eV and −3 by +0.20 eV, so the values aren't converged to better than that. In a cell of twice the area, charge +1 relaxed to other bonds, which is part of its change there.", "HSE06": 0.93, "HISS": 1.14, "TASK": 0.89, "r²SCAN": 0.71}], "agreement": {"margin": 0.05, "HISS against HSE06": {"on_each_member's_sign": {"agree": 3, "disagree": 0}, "on_each_pair's_order": {"agree": 0, "disagree": 0, "too_close_to_tell": 3}, "mean_difference": 0.13, "mean_absolute_difference_as_percent_of_the_mean_size": 13.0, "mean_absolute_difference_in_changes_between_members_as_percent_of_their_mean_size": 114.3}, "TASK against HSE06": {"on_each_member's_sign": {"agree": 3, "disagree": 0}, "on_each_pair's_order": {"agree": 2, "disagree": 0, "too_close_to_tell": 1}, "mean_difference": -0.0233, "mean_absolute_difference_as_percent_of_the_mean_size": 4.3, "mean_absolute_difference_in_changes_between_members_as_percent_of_their_mean_size": 64.3}, "r²SCAN against HSE06": {"on_each_member's_sign": {"agree": 3, "disagree": 0}, "on_each_pair's_order": {"agree": 3, "disagree": 0}, "mean_difference": -0.217, "mean_absolute_difference_as_percent_of_the_mean_size": 21.7, "mean_absolute_difference_in_changes_between_members_as_percent_of_their_mean_size": 21.4}}}, {"quantity": "the formation energy of charge +3, in eV, with atoms exchanged with their elements and the Fermi level at the valence edge of InAs", "methods_and_checks": ["Plane-wave PAW DFT, with waves that fade out about a cutoff of 510 eV and end at 561, the one k-point (¼, ¼, ¼) and 0.01 eV of Gaussian smearing. The meta-GGA r²SCAN and the screened hybrid HSE06 each relaxed all the atoms, at a fixed lattice. Each cell is a periodic stack of 200 to 350 atoms or so, and a charge's images are corrected for in a model of layered dielectrics. Each charge has the lowest form that a search found near that site with the charge kept at the defect. Where a level lies outside the stack's gap, one of its charges is only metastable, and may lie several eV over a form that gives its carrier to the bands. A layer's band edges are calculated apart, in the same functional on a k-mesh, and lined up by the potential at its inner atoms. They are the bulk material's, and lack a thin layer's confinement, though a monolayer's are those of the lone sheet. A crystal's have r²SCAN's shift from spin–orbit coupling, which nothing else has, and a glass's lie in the tails of its bands. Against 10 measured levels of dangling bonds at Si and SiC under SiO₂, HSE06 was 0.58 eV off on average (28% of the gap). That failed our check, as it did no better between like cases than predicting no change. On Si its +1/0 levels were on average 0.31 eV too low (28%), and its 0/−1 levels 0.13 eV too high (12%). On SiC those of a C adatom over a second-layer C, which may not be the measured centre, were 2.01 eV too high (62%). Against 46 measured levels of main-group defects in bulk crystals, placed in the middle of such stacks' channels, HSE06 gave a value for 43, and was 0.13 eV off on average (7% of the gap). That missed our marks, but beat predicting no change between like cases. Against 24 measured levels of transition metals placed likewise, HSE06 was 0.18 eV off on average (13% of the gap). That passed our check. Against 9 measured levels in insulators, which are less surely assigned, HSE06 gave a value for 7, and was 0.54 eV off on average (8% of the insulator's calculated gap), mostly too low. That missed our marks, but beat predicting no change between like cases. Against 36 measured valence offsets at insulators, HSE06 was 0.73 eV off on average (36% of their size), mostly too low. That missed our marks, but beat predicting no change between like cases. HSE06's isotropic hyperfine couplings were a median of 22% from 9 measured ones. That missed our marks, but beat predicting no change between like cases."], "members": [{"member": "8.1 Å into the InAs from interface 1, the upper cation-terminated (001) face of InAs under HfO₂ (at As47, which was bonded to four In)", "note": "In HSE06 these atoms have left their sites in the clean stack, by up to 1.8 Å: in charge −3, In53. The energies and levels of such a charge include that rearrangement. A cell of twice the area moves HSE06's energy of charge −3 by +0.19 eV, so the values aren't converged to better than that.", "HSE06": 2.01, "HISS": 1.91, "r²SCAN": 2.73}, {"member": "5.0 Å into the InAs from interface 1, the upper cation-terminated (001) face of InAs under HfO₂ (at As59, which was bonded to four In)", "note": "In HSE06's charge −3 a neighbouring In has moved into the vacant site and left its own, which makes another defect. So a level between such a charge and another joins two different defects. A cell of twice the area moves HSE06's energy of charge −3 by +0.20 eV, so the values aren't converged to better than that.", "HSE06": 1.95, "HISS": 1.93, "r²SCAN": 2.55}, {"member": "1.9 Å into the InAs from interface 1, the upper cation-terminated (001) face of InAs under HfO₂ (at As76, which was bonded to four In)", "note": "In HSE06 these atoms have left their sites in the clean stack, by up to 2.0 Å: in charge −1, −2 and −3, In87. The energies and levels of such a charge include that rearrangement. A cell of twice the area moves HSE06's energy of charge −1 by +0.25 eV and −3 by +0.20 eV, so the values aren't converged to better than that. In a cell of twice the area, charge +1 relaxed to other bonds, which is part of its change there.", "HSE06": 1.7, "HISS": 1.53, "r²SCAN": 2.44}], "agreement": {"margin": 0.05, "all methods": {"on_each_member's_sign": {"agree": 3, "disagree": 0}, "on_each_pair's_order": {"agree": 2, "disagree": 0, "too_close_to_tell": 1}}, "HISS against HSE06": {"on_each_member's_sign": {"agree": 3, "disagree": 0}, "on_each_pair's_order": {"agree": 2, "disagree": 0, "too_close_to_tell": 1}, "mean_difference": -0.0967, "mean_absolute_difference_as_percent_of_the_mean_size": 5.1, "mean_absolute_difference_in_changes_between_members_as_percent_of_their_mean_size": 48.4}, "r²SCAN against HSE06": {"on_each_member's_sign": {"agree": 3, "disagree": 0}, "on_each_pair's_order": {"agree": 3, "disagree": 0}, "mean_difference": 0.687, "mean_absolute_difference_as_percent_of_the_mean_size": 36.4, "mean_absolute_difference_in_changes_between_members_as_percent_of_their_mean_size": 45.2}}}, {"quantity": "the formation energy of charge +2, in eV, with atoms exchanged with their elements and the Fermi level at the valence edge of InAs", "methods_and_checks": ["Plane-wave PAW DFT, with waves that fade out about a cutoff of 510 eV and end at 561, the one k-point (¼, ¼, ¼) and 0.01 eV of Gaussian smearing. The meta-GGA r²SCAN and the screened hybrid HSE06 each relaxed all the atoms, at a fixed lattice. Each cell is a periodic stack of 200 to 350 atoms or so, and a charge's images are corrected for in a model of layered dielectrics. Each charge has the lowest form that a search found near that site with the charge kept at the defect. Where a level lies outside the stack's gap, one of its charges is only metastable, and may lie several eV over a form that gives its carrier to the bands. A layer's band edges are calculated apart, in the same functional on a k-mesh, and lined up by the potential at its inner atoms. They are the bulk material's, and lack a thin layer's confinement, though a monolayer's are those of the lone sheet. A crystal's have r²SCAN's shift from spin–orbit coupling, which nothing else has, and a glass's lie in the tails of its bands. Against 10 measured levels of dangling bonds at Si and SiC under SiO₂, HSE06 was 0.58 eV off on average (28% of the gap). That failed our check, as it did no better between like cases than predicting no change. On Si its +1/0 levels were on average 0.31 eV too low (28%), and its 0/−1 levels 0.13 eV too high (12%). On SiC those of a C adatom over a second-layer C, which may not be the measured centre, were 2.01 eV too high (62%). Against 46 measured levels of main-group defects in bulk crystals, placed in the middle of such stacks' channels, HSE06 gave a value for 43, and was 0.13 eV off on average (7% of the gap). That missed our marks, but beat predicting no change between like cases. Against 24 measured levels of transition metals placed likewise, HSE06 was 0.18 eV off on average (13% of the gap). That passed our check. Against 9 measured levels in insulators, which are less surely assigned, HSE06 gave a value for 7, and was 0.54 eV off on average (8% of the insulator's calculated gap), mostly too low. That missed our marks, but beat predicting no change between like cases. Against 36 measured valence offsets at insulators, HSE06 was 0.73 eV off on average (36% of their size), mostly too low. That missed our marks, but beat predicting no change between like cases. HSE06's isotropic hyperfine couplings were a median of 22% from 9 measured ones. That missed our marks, but beat predicting no change between like cases."], "members": [{"member": "8.1 Å into the InAs from interface 1, the upper cation-terminated (001) face of InAs under HfO₂ (at As47, which was bonded to four In)", "note": "In HSE06 these atoms have left their sites in the clean stack, by up to 1.8 Å: in charge −3, In53. The energies and levels of such a charge include that rearrangement. A cell of twice the area moves HSE06's energy of charge −3 by +0.19 eV, so the values aren't converged to better than that.", "HSE06": 2.37, "HISS": 2.41, "r²SCAN": 2.81}, {"member": "5.0 Å into the InAs from interface 1, the upper cation-terminated (001) face of InAs under HfO₂ (at As59, which was bonded to four In)", "note": "In HSE06's charge −3 a neighbouring In has moved into the vacant site and left its own, which makes another defect. So a level between such a charge and another joins two different defects. A cell of twice the area moves HSE06's energy of charge −3 by +0.20 eV, so the values aren't converged to better than that.", "HSE06": 2.29, "HISS": 2.35, "r²SCAN": 2.68}, {"member": "1.9 Å into the InAs from interface 1, the upper cation-terminated (001) face of InAs under HfO₂ (at As76, which was bonded to four In)", "note": "In HSE06 these atoms have left their sites in the clean stack, by up to 2.0 Å: in charge −1, −2 and −3, In87. The energies and levels of such a charge include that rearrangement. A cell of twice the area moves HSE06's energy of charge −1 by +0.25 eV and −3 by +0.20 eV, so the values aren't converged to better than that. In a cell of twice the area, charge +1 relaxed to other bonds, which is part of its change there.", "HSE06": 2.02, "HISS": 2.0, "r²SCAN": 2.48}], "agreement": {"margin": 0.05, "all methods": {"on_each_member's_sign": {"agree": 3, "disagree": 0}, "on_each_pair's_order": {"agree": 3, "disagree": 0}}, "HISS against HSE06": {"on_each_member's_sign": {"agree": 3, "disagree": 0}, "on_each_pair's_order": {"agree": 3, "disagree": 0}, "mean_difference": 0.0267, "mean_absolute_difference_as_percent_of_the_mean_size": 1.8, "mean_absolute_difference_in_changes_between_members_as_percent_of_their_mean_size": 22.9}, "r²SCAN against HSE06": {"on_each_member's_sign": {"agree": 3, "disagree": 0}, "on_each_pair's_order": {"agree": 3, "disagree": 0}, "mean_difference": 0.43, "mean_absolute_difference_as_percent_of_the_mean_size": 19.3, "mean_absolute_difference_in_changes_between_members_as_percent_of_their_mean_size": 20.0}}}, {"quantity": "the formation energy of charge +1, in eV, with atoms exchanged with their elements and the Fermi level at the valence edge of InAs", "methods_and_checks": ["Plane-wave PAW DFT, with waves that fade out about a cutoff of 510 eV and end at 561, the one k-point (¼, ¼, ¼) and 0.01 eV of Gaussian smearing. The meta-GGA r²SCAN and the screened hybrid HSE06 each relaxed all the atoms, at a fixed lattice. Each cell is a periodic stack of 200 to 350 atoms or so, and a charge's images are corrected for in a model of layered dielectrics. Each charge has the lowest form that a search found near that site with the charge kept at the defect. Where a level lies outside the stack's gap, one of its charges is only metastable, and may lie several eV over a form that gives its carrier to the bands. A layer's band edges are calculated apart, in the same functional on a k-mesh, and lined up by the potential at its inner atoms. They are the bulk material's, and lack a thin layer's confinement, though a monolayer's are those of the lone sheet. A crystal's have r²SCAN's shift from spin–orbit coupling, which nothing else has, and a glass's lie in the tails of its bands. Against 10 measured levels of dangling bonds at Si and SiC under SiO₂, HSE06 was 0.58 eV off on average (28% of the gap). That failed our check, as it did no better between like cases than predicting no change. On Si its +1/0 levels were on average 0.31 eV too low (28%), and its 0/−1 levels 0.13 eV too high (12%). On SiC those of a C adatom over a second-layer C, which may not be the measured centre, were 2.01 eV too high (62%). Against 46 measured levels of main-group defects in bulk crystals, placed in the middle of such stacks' channels, HSE06 gave a value for 43, and was 0.13 eV off on average (7% of the gap). That missed our marks, but beat predicting no change between like cases. Against 24 measured levels of transition metals placed likewise, HSE06 was 0.18 eV off on average (13% of the gap). That passed our check. Against 9 measured levels in insulators, which are less surely assigned, HSE06 gave a value for 7, and was 0.54 eV off on average (8% of the insulator's calculated gap), mostly too low. That missed our marks, but beat predicting no change between like cases. Against 36 measured valence offsets at insulators, HSE06 was 0.73 eV off on average (36% of their size), mostly too low. That missed our marks, but beat predicting no change between like cases. HSE06's isotropic hyperfine couplings were a median of 22% from 9 measured ones. That missed our marks, but beat predicting no change between like cases."], "members": [{"member": "8.1 Å into the InAs from interface 1, the upper cation-terminated (001) face of InAs under HfO₂ (at As47, which was bonded to four In)", "note": "In HSE06 these atoms have left their sites in the clean stack, by up to 1.8 Å: in charge −3, In53. The energies and levels of such a charge include that rearrangement. A cell of twice the area moves HSE06's energy of charge −3 by +0.19 eV, so the values aren't converged to better than that.", "HSE06": 2.15, "HISS": 2.42, "r²SCAN": 2.37}, {"member": "5.0 Å into the InAs from interface 1, the upper cation-terminated (001) face of InAs under HfO₂ (at As59, which was bonded to four In)", "note": "In HSE06's charge −3 a neighbouring In has moved into the vacant site and left its own, which makes another defect. So a level between such a charge and another joins two different defects. A cell of twice the area moves HSE06's energy of charge −3 by +0.20 eV, so the values aren't converged to better than that.", "HSE06": 2.02, "HISS": 2.24, "r²SCAN": 2.25}, {"member": "1.9 Å into the InAs from interface 1, the upper cation-terminated (001) face of InAs under HfO₂ (at As76, which was bonded to four In)", "note": "In HSE06 these atoms have left their sites in the clean stack, by up to 2.0 Å: in charge −1, −2 and −3, In87. The energies and levels of such a charge include that rearrangement. A cell of twice the area moves HSE06's energy of charge −1 by +0.25 eV and −3 by +0.20 eV, so the values aren't converged to better than that. In a cell of twice the area, charge +1 relaxed to other bonds, which is part of its change there.", "HSE06": 2.02, "HISS": 2.21, "r²SCAN": 2.27}], "agreement": {"margin": 0.05, "all methods": {"on_each_member's_sign": {"agree": 3, "disagree": 0}, "on_each_pair's_order": {"agree": 2, "disagree": 0, "too_close_to_tell": 1}}, "HISS against HSE06": {"on_each_member's_sign": {"agree": 3, "disagree": 0}, "on_each_pair's_order": {"agree": 2, "disagree": 0, "too_close_to_tell": 1}, "mean_difference": 0.227, "mean_absolute_difference_as_percent_of_the_mean_size": 11.0, "mean_absolute_difference_in_changes_between_members_as_percent_of_their_mean_size": 61.5}, "r²SCAN against HSE06": {"on_each_member's_sign": {"agree": 3, "disagree": 0}, "on_each_pair's_order": {"agree": 2, "disagree": 0, "too_close_to_tell": 1}, "mean_difference": 0.233, "mean_absolute_difference_as_percent_of_the_mean_size": 11.3, "mean_absolute_difference_in_changes_between_members_as_percent_of_their_mean_size": 23.1}}}, {"quantity": "the formation energy of charge 0, in eV, with atoms exchanged with their elements", "methods_and_checks": ["Plane-wave PAW DFT, with waves that fade out about a cutoff of 510 eV and end at 561, the one k-point (¼, ¼, ¼) and 0.01 eV of Gaussian smearing. The meta-GGA r²SCAN and the screened hybrid HSE06 each relaxed all the atoms, at a fixed lattice. Each cell is a periodic stack of 200 to 350 atoms or so, and a charge's images are corrected for in a model of layered dielectrics. Each charge has the lowest form that a search found near that site with the charge kept at the defect. Where a level lies outside the stack's gap, one of its charges is only metastable, and may lie several eV over a form that gives its carrier to the bands. A layer's band edges are calculated apart, in the same functional on a k-mesh, and lined up by the potential at its inner atoms. They are the bulk material's, and lack a thin layer's confinement, though a monolayer's are those of the lone sheet. A crystal's have r²SCAN's shift from spin–orbit coupling, which nothing else has, and a glass's lie in the tails of its bands. Against 10 measured levels of dangling bonds at Si and SiC under SiO₂, HSE06 was 0.58 eV off on average (28% of the gap). That failed our check, as it did no better between like cases than predicting no change. On Si its +1/0 levels were on average 0.31 eV too low (28%), and its 0/−1 levels 0.13 eV too high (12%). On SiC those of a C adatom over a second-layer C, which may not be the measured centre, were 2.01 eV too high (62%). Against 46 measured levels of main-group defects in bulk crystals, placed in the middle of such stacks' channels, HSE06 gave a value for 43, and was 0.13 eV off on average (7% of the gap). That missed our marks, but beat predicting no change between like cases. Against 24 measured levels of transition metals placed likewise, HSE06 was 0.18 eV off on average (13% of the gap). That passed our check. Against 9 measured levels in insulators, which are less surely assigned, HSE06 gave a value for 7, and was 0.54 eV off on average (8% of the insulator's calculated gap), mostly too low. That missed our marks, but beat predicting no change between like cases. Against 36 measured valence offsets at insulators, HSE06 was 0.73 eV off on average (36% of their size), mostly too low. That missed our marks, but beat predicting no change between like cases. HSE06's isotropic hyperfine couplings were a median of 22% from 9 measured ones. That missed our marks, but beat predicting no change between like cases."], "members": [{"member": "8.1 Å into the InAs from interface 1, the upper cation-terminated (001) face of InAs under HfO₂ (at As47, which was bonded to four In)", "note": "In HSE06 these atoms have left their sites in the clean stack, by up to 1.8 Å: in charge −3, In53. The energies and levels of such a charge include that rearrangement. A cell of twice the area moves HSE06's energy of charge −3 by +0.19 eV, so the values aren't converged to better than that.", "HSE06": 2.92, "HISS": 3.42, "r²SCAN": 2.86}, {"member": "5.0 Å into the InAs from interface 1, the upper cation-terminated (001) face of InAs under HfO₂ (at As59, which was bonded to four In)", "note": "In HSE06's charge −3 a neighbouring In has moved into the vacant site and left its own, which makes another defect. So a level between such a charge and another joins two different defects. A cell of twice the area moves HSE06's energy of charge −3 by +0.20 eV, so the values aren't converged to better than that.", "HSE06": 2.83, "HISS": 3.25, "r²SCAN": 2.79}, {"member": "1.9 Å into the InAs from interface 1, the upper cation-terminated (001) face of InAs under HfO₂ (at As76, which was bonded to four In)", "note": "In HSE06 these atoms have left their sites in the clean stack, by up to 2.0 Å: in charge −1, −2 and −3, In87. The energies and levels of such a charge include that rearrangement. A cell of twice the area moves HSE06's energy of charge −1 by +0.25 eV and −3 by +0.20 eV, so the values aren't converged to better than that. In a cell of twice the area, charge +1 relaxed to other bonds, which is part of its change there.", "HSE06": 2.82, "HISS": 3.18, "r²SCAN": 2.81}], "agreement": {"margin": 0.05, "all methods": {"on_each_member's_sign": {"agree": 3, "disagree": 0}, "on_each_pair's_order": {"agree": 1, "disagree": 0, "too_close_to_tell": 2}}, "HISS against HSE06": {"on_each_member's_sign": {"agree": 3, "disagree": 0}, "on_each_pair's_order": {"agree": 2, "disagree": 0, "too_close_to_tell": 1}, "mean_difference": 0.427, "mean_absolute_difference_as_percent_of_the_mean_size": 14.9, "mean_absolute_difference_in_changes_between_members_as_percent_of_their_mean_size": 140.0}, "r²SCAN against HSE06": {"on_each_member's_sign": {"agree": 3, "disagree": 0}, "on_each_pair's_order": {"agree": 1, "disagree": 0, "too_close_to_tell": 2}, "mean_difference": -0.0367, "mean_absolute_difference_as_percent_of_the_mean_size": 1.3, "mean_absolute_difference_in_changes_between_members_as_percent_of_their_mean_size": 50.0}}}, {"quantity": "the formation energy of charge −1, in eV, with atoms exchanged with their elements and the Fermi level at the valence edge of InAs", "methods_and_checks": ["Plane-wave PAW DFT, with waves that fade out about a cutoff of 510 eV and end at 561, the one k-point (¼, ¼, ¼) and 0.01 eV of Gaussian smearing. The meta-GGA r²SCAN and the screened hybrid HSE06 each relaxed all the atoms, at a fixed lattice. Each cell is a periodic stack of 200 to 350 atoms or so, and a charge's images are corrected for in a model of layered dielectrics. Each charge has the lowest form that a search found near that site with the charge kept at the defect. Where a level lies outside the stack's gap, one of its charges is only metastable, and may lie several eV over a form that gives its carrier to the bands. A layer's band edges are calculated apart, in the same functional on a k-mesh, and lined up by the potential at its inner atoms. They are the bulk material's, and lack a thin layer's confinement, though a monolayer's are those of the lone sheet. A crystal's have r²SCAN's shift from spin–orbit coupling, which nothing else has, and a glass's lie in the tails of its bands. Against 10 measured levels of dangling bonds at Si and SiC under SiO₂, HSE06 was 0.58 eV off on average (28% of the gap). That failed our check, as it did no better between like cases than predicting no change. On Si its +1/0 levels were on average 0.31 eV too low (28%), and its 0/−1 levels 0.13 eV too high (12%). On SiC those of a C adatom over a second-layer C, which may not be the measured centre, were 2.01 eV too high (62%). Against 46 measured levels of main-group defects in bulk crystals, placed in the middle of such stacks' channels, HSE06 gave a value for 43, and was 0.13 eV off on average (7% of the gap). That missed our marks, but beat predicting no change between like cases. Against 24 measured levels of transition metals placed likewise, HSE06 was 0.18 eV off on average (13% of the gap). That passed our check. Against 9 measured levels in insulators, which are less surely assigned, HSE06 gave a value for 7, and was 0.54 eV off on average (8% of the insulator's calculated gap), mostly too low. That missed our marks, but beat predicting no change between like cases. Against 36 measured valence offsets at insulators, HSE06 was 0.73 eV off on average (36% of their size), mostly too low. That missed our marks, but beat predicting no change between like cases. HSE06's isotropic hyperfine couplings were a median of 22% from 9 measured ones. That missed our marks, but beat predicting no change between like cases."], "members": [{"member": "8.1 Å into the InAs from interface 1, the upper cation-terminated (001) face of InAs under HfO₂ (at As47, which was bonded to four In)", "note": "In HSE06 these atoms have left their sites in the clean stack, by up to 1.8 Å: in charge −3, In53. The energies and levels of such a charge include that rearrangement. A cell of twice the area moves HSE06's energy of charge −3 by +0.19 eV, so the values aren't converged to better than that.", "HSE06": 3.49, "HISS": 4.21, "r²SCAN": 3.22}, {"member": "5.0 Å into the InAs from interface 1, the upper cation-terminated (001) face of InAs under HfO₂ (at As59, which was bonded to four In)", "note": "In HSE06's charge −3 a neighbouring In has moved into the vacant site and left its own, which makes another defect. So a level between such a charge and another joins two different defects. A cell of twice the area moves HSE06's energy of charge −3 by +0.20 eV, so the values aren't converged to better than that.", "HSE06": 3.35, "HISS": 4.03, "r²SCAN": 3.07}, {"member": "1.9 Å into the InAs from interface 1, the upper cation-terminated (001) face of InAs under HfO₂ (at As76, which was bonded to four In)", "note": "In HSE06 these atoms have left their sites in the clean stack, by up to 2.0 Å: in charge −1, −2 and −3, In87. The energies and levels of such a charge include that rearrangement. A cell of twice the area moves HSE06's energy of charge −1 by +0.25 eV and −3 by +0.20 eV, so the values aren't converged to better than that. In a cell of twice the area, charge +1 relaxed to other bonds, which is part of its change there.", "HSE06": 3.36, "HISS": 3.91, "r²SCAN": 3.15}], "agreement": {"margin": 0.05, "all methods": {"on_each_member's_sign": {"agree": 3, "disagree": 0}, "on_each_pair's_order": {"agree": 2, "disagree": 1}}, "HISS against HSE06": {"on_each_member's_sign": {"agree": 3, "disagree": 0}, "on_each_pair's_order": {"agree": 2, "disagree": 0, "too_close_to_tell": 1}, "mean_difference": 0.65, "mean_absolute_difference_as_percent_of_the_mean_size": 19.1, "mean_absolute_difference_in_changes_between_members_as_percent_of_their_mean_size": 121.4}, "r²SCAN against HSE06": {"on_each_member's_sign": {"agree": 3, "disagree": 0}, "on_each_pair's_order": {"agree": 2, "disagree": 0, "too_close_to_tell": 1}, "mean_difference": -0.253, "mean_absolute_difference_as_percent_of_the_mean_size": 7.5, "mean_absolute_difference_in_changes_between_members_as_percent_of_their_mean_size": 50.0}}}, {"quantity": "the formation energy of charge −2, in eV, with atoms exchanged with their elements and the Fermi level at the valence edge of InAs", "methods_and_checks": ["Plane-wave PAW DFT, with waves that fade out about a cutoff of 510 eV and end at 561, the one k-point (¼, ¼, ¼) and 0.01 eV of Gaussian smearing. The meta-GGA r²SCAN and the screened hybrid HSE06 each relaxed all the atoms, at a fixed lattice. Each cell is a periodic stack of 200 to 350 atoms or so, and a charge's images are corrected for in a model of layered dielectrics. Each charge has the lowest form that a search found near that site with the charge kept at the defect. Where a level lies outside the stack's gap, one of its charges is only metastable, and may lie several eV over a form that gives its carrier to the bands. A layer's band edges are calculated apart, in the same functional on a k-mesh, and lined up by the potential at its inner atoms. They are the bulk material's, and lack a thin layer's confinement, though a monolayer's are those of the lone sheet. A crystal's have r²SCAN's shift from spin–orbit coupling, which nothing else has, and a glass's lie in the tails of its bands. Against 10 measured levels of dangling bonds at Si and SiC under SiO₂, HSE06 was 0.58 eV off on average (28% of the gap). That failed our check, as it did no better between like cases than predicting no change. On Si its +1/0 levels were on average 0.31 eV too low (28%), and its 0/−1 levels 0.13 eV too high (12%). On SiC those of a C adatom over a second-layer C, which may not be the measured centre, were 2.01 eV too high (62%). Against 46 measured levels of main-group defects in bulk crystals, placed in the middle of such stacks' channels, HSE06 gave a value for 43, and was 0.13 eV off on average (7% of the gap). That missed our marks, but beat predicting no change between like cases. Against 24 measured levels of transition metals placed likewise, HSE06 was 0.18 eV off on average (13% of the gap). That passed our check. Against 9 measured levels in insulators, which are less surely assigned, HSE06 gave a value for 7, and was 0.54 eV off on average (8% of the insulator's calculated gap), mostly too low. That missed our marks, but beat predicting no change between like cases. Against 36 measured valence offsets at insulators, HSE06 was 0.73 eV off on average (36% of their size), mostly too low. That missed our marks, but beat predicting no change between like cases. HSE06's isotropic hyperfine couplings were a median of 22% from 9 measured ones. That missed our marks, but beat predicting no change between like cases."], "members": [{"member": "8.1 Å into the InAs from interface 1, the upper cation-terminated (001) face of InAs under HfO₂ (at As47, which was bonded to four In)", "note": "In HSE06 these atoms have left their sites in the clean stack, by up to 1.8 Å: in charge −3, In53. The energies and levels of such a charge include that rearrangement. A cell of twice the area moves HSE06's energy of charge −3 by +0.19 eV, so the values aren't converged to better than that.", "HSE06": 4.67, "HISS": 5.64, "r²SCAN": 4.14}, {"member": "5.0 Å into the InAs from interface 1, the upper cation-terminated (001) face of InAs under HfO₂ (at As59, which was bonded to four In)", "note": "In HSE06's charge −3 a neighbouring In has moved into the vacant site and left its own, which makes another defect. So a level between such a charge and another joins two different defects. A cell of twice the area moves HSE06's energy of charge −3 by +0.20 eV, so the values aren't converged to better than that.", "HSE06": 4.45, "HISS": 5.37, "r²SCAN": 3.92}, {"member": "1.9 Å into the InAs from interface 1, the upper cation-terminated (001) face of InAs under HfO₂ (at As76, which was bonded to four In)", "note": "In HSE06 these atoms have left their sites in the clean stack, by up to 2.0 Å: in charge −1, −2 and −3, In87. The energies and levels of such a charge include that rearrangement. A cell of twice the area moves HSE06's energy of charge −1 by +0.25 eV and −3 by +0.20 eV, so the values aren't converged to better than that. In a cell of twice the area, charge +1 relaxed to other bonds, which is part of its change there.", "HSE06": 4.6, "HISS": 5.29, "r²SCAN": 4.1}], "agreement": {"margin": 0.05, "all methods": {"on_each_member's_sign": {"agree": 3, "disagree": 0}, "on_each_pair's_order": {"agree": 1, "disagree": 1, "too_close_to_tell": 1}}, "HISS against HSE06": {"on_each_member's_sign": {"agree": 3, "disagree": 0}, "on_each_pair's_order": {"agree": 2, "disagree": 1}, "mean_difference": 0.86, "mean_absolute_difference_as_percent_of_the_mean_size": 18.8, "mean_absolute_difference_in_changes_between_members_as_percent_of_their_mean_size": 127.3}, "r²SCAN against HSE06": {"on_each_member's_sign": {"agree": 3, "disagree": 0}, "on_each_pair's_order": {"agree": 2, "disagree": 0, "too_close_to_tell": 1}, "mean_difference": -0.52, "mean_absolute_difference_as_percent_of_the_mean_size": 11.4, "mean_absolute_difference_in_changes_between_members_as_percent_of_their_mean_size": 13.6}}}, {"quantity": "the formation energy of charge −3, in eV, with atoms exchanged with their elements and the Fermi level at the valence edge of InAs", "methods_and_checks": ["Plane-wave PAW DFT, with waves that fade out about a cutoff of 510 eV and end at 561, the one k-point (¼, ¼, ¼) and 0.01 eV of Gaussian smearing. The meta-GGA r²SCAN and the screened hybrid HSE06 each relaxed all the atoms, at a fixed lattice. Each cell is a periodic stack of 200 to 350 atoms or so, and a charge's images are corrected for in a model of layered dielectrics. Each charge has the lowest form that a search found near that site with the charge kept at the defect. Where a level lies outside the stack's gap, one of its charges is only metastable, and may lie several eV over a form that gives its carrier to the bands. A layer's band edges are calculated apart, in the same functional on a k-mesh, and lined up by the potential at its inner atoms. They are the bulk material's, and lack a thin layer's confinement, though a monolayer's are those of the lone sheet. A crystal's have r²SCAN's shift from spin–orbit coupling, which nothing else has, and a glass's lie in the tails of its bands. Against 10 measured levels of dangling bonds at Si and SiC under SiO₂, HSE06 was 0.58 eV off on average (28% of the gap). That failed our check, as it did no better between like cases than predicting no change. On Si its +1/0 levels were on average 0.31 eV too low (28%), and its 0/−1 levels 0.13 eV too high (12%). On SiC those of a C adatom over a second-layer C, which may not be the measured centre, were 2.01 eV too high (62%). Against 46 measured levels of main-group defects in bulk crystals, placed in the middle of such stacks' channels, HSE06 gave a value for 43, and was 0.13 eV off on average (7% of the gap). That missed our marks, but beat predicting no change between like cases. Against 24 measured levels of transition metals placed likewise, HSE06 was 0.18 eV off on average (13% of the gap). That passed our check. Against 9 measured levels in insulators, which are less surely assigned, HSE06 gave a value for 7, and was 0.54 eV off on average (8% of the insulator's calculated gap), mostly too low. That missed our marks, but beat predicting no change between like cases. Against 36 measured valence offsets at insulators, HSE06 was 0.73 eV off on average (36% of their size), mostly too low. That missed our marks, but beat predicting no change between like cases. HSE06's isotropic hyperfine couplings were a median of 22% from 9 measured ones. That missed our marks, but beat predicting no change between like cases."], "members": [{"member": "8.1 Å into the InAs from interface 1, the upper cation-terminated (001) face of InAs under HfO₂ (at As47, which was bonded to four In)", "note": "In HSE06 these atoms have left their sites in the clean stack, by up to 1.8 Å: in charge −3, In53. The energies and levels of such a charge include that rearrangement. A cell of twice the area moves HSE06's energy of charge −3 by +0.19 eV, so the values aren't converged to better than that.", "HSE06": 5.67, "HISS": 6.77, "r²SCAN": 4.91}, {"member": "5.0 Å into the InAs from interface 1, the upper cation-terminated (001) face of InAs under HfO₂ (at As59, which was bonded to four In)", "note": "In HSE06's charge −3 a neighbouring In has moved into the vacant site and left its own, which makes another defect. So a level between such a charge and another joins two different defects. A cell of twice the area moves HSE06's energy of charge −3 by +0.20 eV, so the values aren't converged to better than that.", "HSE06": 5.53, "HISS": 6.49, "r²SCAN": 4.79}, {"member": "1.9 Å into the InAs from interface 1, the upper cation-terminated (001) face of InAs under HfO₂ (at As76, which was bonded to four In)", "note": "In HSE06 these atoms have left their sites in the clean stack, by up to 2.0 Å: in charge −1, −2 and −3, In87. The energies and levels of such a charge include that rearrangement. A cell of twice the area moves HSE06's energy of charge −1 by +0.25 eV and −3 by +0.20 eV, so the values aren't converged to better than that. In a cell of twice the area, charge +1 relaxed to other bonds, which is part of its change there.", "HSE06": 5.53, "HISS": 6.43, "r²SCAN": 4.81}], "agreement": {"margin": 0.05, "all methods": {"on_each_member's_sign": {"agree": 3, "disagree": 0}, "on_each_pair's_order": {"agree": 2, "disagree": 0, "too_close_to_tell": 1}}, "HISS against HSE06": {"on_each_member's_sign": {"agree": 3, "disagree": 0}, "on_each_pair's_order": {"agree": 2, "disagree": 0, "too_close_to_tell": 1}, "mean_difference": 0.987, "mean_absolute_difference_as_percent_of_the_mean_size": 17.7, "mean_absolute_difference_in_changes_between_members_as_percent_of_their_mean_size": 142.9}, "r²SCAN against HSE06": {"on_each_member's_sign": {"agree": 3, "disagree": 0}, "on_each_pair's_order": {"agree": 2, "disagree": 0, "too_close_to_tell": 1}, "mean_difference": -0.74, "mean_absolute_difference_as_percent_of_the_mean_size": 13.3, "mean_absolute_difference_in_changes_between_members_as_percent_of_their_mean_size": 28.6}}}]}